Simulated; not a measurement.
{"formula": "MgZnMn2O6", "space_group": "R3", "property": "lattice thermal conductivity", "of": {"temperature_K": 600}, "method": {"name": "the phonons' Boltzmann equation with three-phonon, four-phonon and isotope scattering but none by spins, and wave-like tunnelling between branches, on forces from r²SCAN+U", "program": "The DFT code, phono3py 4.13 and FourPhonon 1.3, with our own scripts for the force constants", "known_error": "In our test of r²SCAN near 300 K on 44 crystals that are bonded in three dimensions, it lay typically 13% above single crystals' measured values and 50% above polycrystals', and one in ten was off by a factor of 2. None of those was a metal or a magnet, or held hydrogen."}, "notes": ["Mg and Zn are ordered here on sites with like surroundings, over which a real sample may mix them at random. The conductivity is the ordered model's. Scattering by disorder is left out, so the disordered alloy's may be several times lower, above all where it mixes unlike masses.", "The conductivity is a mean over directions, for the perfect lattice as it is at 0 K, whether or not that survives to this temperature.", "The force constants were fitted to the forces in 142 randomly displaced supercells, with Born charges found by perturbation theory with PBEsol+U, on the crystal as relaxed in that, with a U of 3.9 eV on Mn.", "The forces are those of the ferromagnetic state that was calculated, at 0 K. Heat that the spins carry is left out, and so is their scattering of phonons. That scattering would lower the lattice's part, above all where the spins are disordered. In our test at 300 K, MnF₂, MnO and MnTe, and NiO and Fe₂O₃ with a U, came out at 0.7 to 1.4 times their measured conductivities, but Cr₂O₃ at 3.4 times.", "The strongest bonds set the cubic forces' share, which says little of a loosely held atom.", "The carriers' medians are weighted by the heat that each mode carries, and that of the free path needn't be the product of the other two. These medians follow whichever modes still carry the heat, so more scattering can raise them.", "Branches are counted from the lowest at each wavevector.", "The phonons' mesh has 1,089 wavevectors, and a listed mode's share of the heat is that of all its equivalent wavevectors together. The modes nearest Γ also stand for the longer waves that the mesh misses, so their shares, and those of the lowest frequencies, depend on the mesh.", "Tunnelling between branches is in the conductivity, and is left out of the shares of the heat and of the medians.", "An element's sites are numbered in the order in which the structure lists them.", "The heat capacity and the diffusivity too are the vibrations' alone.", "Wavevectors q are in the reciprocal axes of the conventional cell.", "The remaining notes are on the crystal's structure and ground state.", "In our tests on oxides, the gap in r²SCAN with a U missed measured ones by 0.5 eV on average, and was about as often too wide as too narrow.", "r²SCAN+U can choose the wrong magnetic order, or give one to a crystal that really has none."], "values": {"conductivity_W_per_m_K": 5.3, "conductivity_by_axis_W_per_m_K": {"a": 5.9, "b": 5.9, "c": 4.0}, "isotopically_pure_conductivity_W_per_m_K": 5.3, "conductivity_in_100_nm_grains_W_per_m_K": 3.7, "conductivity_by_axis_within_one_100_nm_grain_W_per_m_K": {"a": 4.2, "b": 4.2, "c": 2.7}, "frequency_below_which_heat_is_carried_in_100_nm_grains_cm-1": {"50%": 93, "90%": 303}, "percent_of_heat_by_the_lowest_three_branches_in_100_nm_grains": 77, "lattice_thermal_diffusivity_mm2_per_s": 1.4, "isochoric_heat_capacity_MJ_per_m3_K": 3.89, "heat_carriers": {"median_free_path_nm": 33, "median_speed_km_per_s": 4.2, "median_lifetime_ps": 6.6, "percent_of_heat_capacity_that_carries_half_the_heat": 0.36}, "frequency_below_which_heat_is_carried_cm-1": {"50%": 73, "90%": 244}, "percent_of_heat_by_frequency_cm-1": {"0 to 50": 23, "50 to 100": 45, "100 to 150": 16, "150 to 200": 2, "200 to 250": 4, "250 to 300": 3, "300 to 350": 2, "350 to 400": 1, "over 400": 4}, "percent_of_heat_by_branch": {"1": 17, "2": 42, "3": 26, "4": 1, "5": 1, "6": 3, "7 to 30": 11}, "modes_that_carry_the_most_heat": [{"branch": 3, "at": "q = (1/11, 0, 0)", "equivalent_wavevectors": 6, "frequency_cm-1": 58, "speed_km_per_s": 8.1, "lifetime_ps": 19, "percent_of_heat": 10.2}, {"branch": 2, "at": "q = (1/11, 0, 0)", "equivalent_wavevectors": 6, "frequency_cm-1": 32, "speed_km_per_s": 4.5, "lifetime_ps": 44, "percent_of_heat": 7.2}, {"branch": 2, "at": "q = (1/11, 0, 1/3)", "equivalent_wavevectors": 6, "frequency_cm-1": 48, "speed_km_per_s": 4.3, "lifetime_ps": 34, "percent_of_heat": 5.1}, {"branch": 2, "at": "q = (0, 1/11, 1/3)", "equivalent_wavevectors": 6, "frequency_cm-1": 48, "speed_km_per_s": 4.3, "lifetime_ps": 33, "percent_of_heat": 4.9}, {"branch": 2, "at": "q = (1/11, 1/11, 0)", "equivalent_wavevectors": 6, "frequency_cm-1": 56, "speed_km_per_s": 4.4, "lifetime_ps": 25, "percent_of_heat": 3.1}, {"branch": 3, "at": "q = (0, 0, 1/3)", "equivalent_wavevectors": 2, "frequency_cm-1": 58, "speed_km_per_s": 7.0, "lifetime_ps": 18, "percent_of_heat": 3.1}, {"branch": 3, "at": "q = (1/11, 0, 1/3)", "equivalent_wavevectors": 6, "frequency_cm-1": 79, "speed_km_per_s": 7.1, "lifetime_ps": 5.6, "percent_of_heat": 2.3}, {"branch": 1, "at": "q = (0, 1/11, 1/3)", "equivalent_wavevectors": 6, "frequency_cm-1": 46, "speed_km_per_s": 4.4, "lifetime_ps": 13, "percent_of_heat": 2.0}], "heat_capacity_weighted_anharmonic_linewidth_percent_of_frequency": 2.6, "cubic_forces_at_classical_thermal_displacements_percent_of_harmonic": 19, "four_phonon_percent_of_heat_carrying_phonons_scattering": 14, "tunnelling_percent_of_conductivity": 9}, "structure": {"cell": {"a": 4.949, "c": 13.756}, "sites": [["Mg", "3a", 0, 0, 0], ["Zn", "3a", 0, 0, 0.2746], ["Mn", "3a", 0, 0, 0.4817], ["Mn", "3a", 0, 0, 0.7991], ["O", "9b", 0.0165, 0.644, 0.0646], ["O", "9b", 0.0438, 0.3503, 0.5526]], "relaxed_in": "r²SCAN+U (U = 1.7 eV on Mn)", "starting_structure": "a guess, made by putting other elements into another crystal's structure, and relaxing or resizing it with learned potentials"}, "ground_state": {"method": "r²SCAN+U", "program": "dft", "energy_above_hull_meV_per_atom": 2, "magnetic_order": "ferromagnetic"}, "notes_on_the_results": {"notes": ["The conductivity would be 15% higher without four-phonon scattering, and 1% lower in the relaxation-time approximation.", "Our own correction for the longest sound waves, which phono3py's mesh samples poorly, gives 15% of the conductivity.", "The grains' walls are taken to scatter every phonon. The conductivity in grains includes 0.49 W/(m K) of tunnelling, which was calculated again with the walls' scattering added to the modes' widths. The values by axis within one grain include tunnelling.", "Tunnelling isn't calculated again for the mean values without four-phonon scattering and with one isotope of each element, but is held at 0.49 W/(m K).", "By the fitted force constants, the lowest optical mode at Γ is 152 cm⁻¹, moving the atoms mostly along c, with 74% of its kinetic energy on Zn and 14% on O; and the lowest mode of the waves that double the cell, at q = (0, 0, 3/2), is 99 cm⁻¹, moving the atoms mostly perpendicular to c, with 45% of its kinetic energy on Mn (23% on Mn1 and 21% on Mn2), 30% on O (16% on O2 and 14% on O1) and 24% on Zn. A mode can be low because its atoms are heavy, so these shares needn't show which atom is held most loosely.", "A separate calculation of its harmonic spectrum, by frozen waves, found no imaginary mode at its own wavevectors."]}, "run_times": {"this_property": ["Drawing of randomly displaced supercells: 2 s on 4 vCPUs (Intel Xeon).", "r²SCAN+U single point, 114 runs (spin-polarised): from 9 s (50 atoms, 6 k-points) to 20 s (50 atoms, 12 k-points) on 16 vCPUs (AMD EPYC), summing to 26 min.", "r²SCAN+U single point, 32 runs (spin-polarised): from 18 s (30 atoms, 12 k-points) to 30 s (40 atoms, 2×2×2 k-mesh) on 4 vCPUs (AMD EPYC), summing to 12 min.", "PBEsol+U single point, 2 runs (10 atoms, spin-polarised): 8 s (98 k-points) and 23 s (432 k-points) on 4 vCPUs (AMD EPYC).", "PBEsol+U relaxation (10 atoms, 98 k-points, spin-polarised, 5 steps): 13 s on 4 vCPUs (AMD EPYC).", "PBEsol+U single point with band energies (10 atoms, 432 k-points, bands at 142 k-points, spin-polarised): 14 s on 16 vCPUs (AMD EPYC).", "PBEsol+U single point with band energies, 2 runs (10 atoms, 432 k-points, spin-polarised): 25 s (bands at 19 k-points) and 31 s (bands at 57 k-points) on 4 vCPUs (AMD EPYC).", "PBEsol+U DFPT permittivity and Born charges with their ground state (10 atoms, 196 k-points, further k-points of its own for the field's response, spin-polarised): 19 s on 16 vCPUs (AMD EPYC).", "phono3py and FourPhonon, phonon Boltzmann transport with three-phonon scattering and randomly sampled four-phonon processes, after a fit of force constants to given forces (10 atoms, 1,089 three-phonon q-points): 3.3 min on 16 vCPUs (Intel Xeon).", "Together these used 8.8 vCPU-hours."]}}